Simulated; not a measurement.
{"formula": "NaFe2Cl8", "space_group": "C2/m", "property": "band gap", "method": {"name": "HSE06, without phonons or spin–orbit coupling", "program": "dft", "known_error": "In our tests on 44 magnetic insulators of 3d metals, HSE06 missed the measured gap, mostly an edge of absorption, by 0.7 eV on average, and was usually too wide."}, "notes": ["Whether the gap is direct is judged in the zone of the magnetic cell, which is twice as large as the crystal's primitive cell and folds its bands.", "The remaining notes are on the crystal's structure and ground state.", "r²SCAN+U+rVV10 can choose the wrong magnetic order, or give one to a crystal that really has none."], "caution": "The crystal's structure or ground state is in some doubt; see the notes after the results.", "values": {"band_gap_eV": 1.67, "gap_type": "indirect, but nearly direct", "least_direct_gap_eV": 1.68, "sizes_of_the_largest_moments_within_atomic_spheres_μB": {"Fe": 3.87, "Cl": 0.21}}, "structure": {"cell": {"a": 10.475, "b": 9.914, "c": 6.125, "beta": 100.83}, "sites": [["Na", "2a", 0, 0, 0], ["Fe", "4i", 0.227, 0, 0.659], ["Cl", "4i", 0.2305, 0, 0.3042], ["Cl", "4i", 0.4414, 0, 0.7938], ["Cl", "8j", 0.1283, 0.177, 0.762]], "relaxed_in": "r²SCAN+U+rVV10 (U = 2.5 eV on Fe)", "starting_structure": "a calculated one from the Alexandria database"}, "ground_state": {"method": "r²SCAN+U+rVV10", "program": "dft", "energy_above_hull_meV_per_atom": 111, "band_gap_eV": 0.81, "magnetic_order": "antiferromagnetic"}, "notes_on_the_results": {"notes": ["The remaining notes are on the crystal's structure and ground state.", "The crystal's relaxation moved far from the starting structure."]}, "run_times": {"this_property": ["HSE06 single point with band energies (22 atoms, 16 k-points, bands at 6 k-points, spin-polarised): 55 s on 32 vCPUs (AMD EPYC)."]}}